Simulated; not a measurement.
{"material": "amorphous Al₆₁La₂₅Ti₁₄ oxide", "nominal_atomic_percent": {"Al": 23.74, "La": 9.73, "O": 61.09, "Ti": 5.45}, "how_its_cells_were_made": "The learned potential PET-MAD-S 1.6 cooled 6 melts of about 101 atoms (starting temperature 3300 to 3800 K) at 73 to 84 K/ps, with its pressure corrected to DFT's, to 45% of their starting temperature, and then to 300 K in a few ps. VASP, in r²SCAN+rVV10 without spin, then relaxed each glass's atoms and volume at 0 K. Springs kept the hot anions from pairing. So fast a quench leaves more disorder than a real glass has, and the composition may really crystallise or unmix.", "cell": "Number 5 of 6. One cell's values scatter about the glass's.", "atoms_in_the_cell": {"Al": 24, "La": 10, "O": 61, "Ti": 5}, "structure": {"method": "A learned potential's quench, last relaxed in r²SCAN+rVV10 by our DFT code.", "cubic_cell_side_angstrom": 10.856, "positions_angstrom": {"Al": [[7.36, 2.65, 6.93], [6.31, 7.82, 1.63], [10.8, 5.15, 1.17], [0.38, 8.85, 5.41], [6.21, 3.33, 3.79], [6.78, 4.03, 9.41], [8.25, 6.62, 10.44], [7.4, 1.02, 10.19], [3.12, 7.49, 10.79], [9.63, 0.56, 4.32], [1.34, 7.71, 2.54], [8.4, 2.17, 1.75], [2.6, 2.47, 8.26], [5.23, 5.39, 0.89], [2.4, 10.25, 1.26], [8.22, 7.4, 5.35], [8.88, 5.24, 7.67], [1.0, 4.85, 6.8], [9.18, 7.3, 2.41], [4.57, 5.58, 3.5], [2.45, 4.43, 10.52], [4.98, 9.92, 10.81], [2.5, 7.16, 5.59], [5.39, 0.47, 8.02]], "La": [[0.8, 1.92, 2.03], [4.6, 2.19, 1.11], [6.85, 10.54, 3.31], [4.64, 5.14, 6.96], [8.71, 10.08, 7.4], [9.05, 4.26, 4.57], [9.83, 9.49, 0.17], [10.2, 2.56, 9.32], [3.53, 1.12, 4.65], [2.25, 10.19, 8.47]], "O": [[9.16, 0.8, 2.66], [8.95, 3.52, 7.22], [2.77, 0.45, 2.6], [2.4, 5.84, 6.79], [3.49, 10.79, 10.85], [5.36, 1.82, 3.36], [8.11, 5.26, 9.28], [10.41, 2.12, 4.69], [6.23, 3.71, 7.78], [7.2, 2.82, 5.21], [3.54, 5.81, 0.21], [7.75, 2.6, 9.61], [4.94, 4.29, 2.31], [7.08, 1.21, 1.06], [4.24, 7.51, 5.81], [2.22, 3.08, 3.82], [10.19, 1.06, 7.34], [0.68, 4.64, 10.53], [5.6, 4.01, 10.67], [1.25, 6.03, 2.08], [8.86, 6.56, 3.91], [5.88, 0.18, 9.75], [5.07, 6.81, 2.37], [8.25, 10.77, 5.11], [6.93, 0.99, 7.42], [4.87, 9.64, 7.69], [2.04, 0.52, 6.41], [9.64, 8.32, 5.93], [2.57, 3.11, 0.84], [10.84, 9.33, 8.63], [8.84, 0.2, 9.72], [2.96, 5.85, 4.16], [1.87, 7.68, 9.57], [6.96, 8.43, 7.08], [9.87, 7.29, 9.77], [6.66, 6.44, 0.52], [10.6, 8.32, 2.23], [1.34, 3.11, 7.02], [10.78, 4.1, 2.63], [7.48, 8.24, 9.77], [8.08, 5.94, 6.32], [9.29, 6.1, 1.08], [9.75, 2.56, 0.71], [3.05, 4.0, 8.93], [7.95, 8.44, 1.91], [0.8, 10.69, 0.75], [5.6, 6.43, 8.54], [4.02, 1.52, 7.8], [10.62, 5.7, 7.75], [0.47, 4.99, 5.12], [0.17, 10.53, 4.91], [2.5, 8.45, 1.37], [1.5, 1.44, 9.14], [5.48, 4.72, 4.72], [6.8, 8.27, 4.6], [5.6, 9.44, 1.48], [7.68, 3.43, 2.74], [5.07, 10.29, 4.94], [4.52, 8.38, 10.1], [1.52, 8.02, 4.28], [1.45, 8.28, 6.74]], "Ti": [[0.35, 7.52, 8.57], [5.51, 8.8, 5.84], [6.0, 8.09, 8.72], [1.49, 4.7, 3.65], [0.53, 1.49, 6.17]]}}, "density": {"method": "The volume that VASP's r²SCAN+rVV10 gave after the learned potential's quench.", "known_error": "It was 4% from the measured density (root mean square) in 45 oxide glasses and dense films.", "g_per_cm3": 4.22}, "thermal_conductivity": {"method": "Calculated by the harmonic theory of Allen and Feldman, in r²SCAN+rVV10 without spin, by our plane-wave PAW DFT code. That relaxed the cell's atoms again at its volume, to 0.003 eV/Å, and found its force constants by perturbation theory, at 500 eV and Γ. They were interpolated to 4×4×4 wavevectors, with the long-ranged forces of the Born charges. A mode's diffusivity sums its couplings to the others by the heat flux, and we gave that sum's delta function a Gaussian's standard deviation of 1.2 meV, which is four spacings of the lower half of the modes. The modes have Bose–Einstein statistics, and the structure is frozen at every temperature. Anharmonicity, the long free paths of sound waves, any electrons' heat and a film's interfaces are left out.", "known_error": "It usually reads low, and it failed its check on films. For about 55 bulk oxide glasses at room temperature, it gave a median 0.8 of the measured value, and 0.65 to 1.1 for eight in ten. About a quarter of those were measured as diffusivities, which we multiplied by our own heat capacities. For 19 oxide and nitride films the median was 0.8 too, but that range was 0.5 to 1.6, and it predicted the changes between one laboratory's films no better than assuming none. In–Zn and In–Ga–Zn oxides read 0.45 to 0.75, and no oxide of Hf or Zr could be checked. Other temperatures are nearly unchecked, and the cold values can be much lower still, as Si₃N₄'s was at 100 K.", "at_300_k_w_per_m_k": 0.977, "along_x_y_and_z_at_300_k_w_per_m_k": [1.05, 0.911, 0.972], "by_temperature_w_per_m_k": {"100 K": 0.441, "150 K": 0.645, "200 K": 0.793, "250 K": 0.899, "300 K": 0.977, "400 K": 1.08, "500 K": 1.13, "600 K": 1.17}}, "dielectric_response": {"method": "Perturbation theory in r²SCAN+rVV10 by our DFT code, on a shifted 2×2×2 mesh, with the ions' part from the harmonic modes at Γ. One soft mode can dominate that part in a cell.", "known_error": "These weren't themselves checked against measurements. In 356 oxide cells both constants were a median 2% above those of a method in VASP, whose static constant erred by about 25% against measured oxides. That one was 1.6 to 1.8 times too high for five of nine films with much La or Zr, and only 0.4 to 0.6 of the four highest measured constants, those of Nb₂O₅, SrTa₂O₆, LaLuO₃ and a bismuth borate.", "electronic_dielectric_constant": 3.42, "static_dielectric_constant": 14.2, "mean_born_charges_e": {"Al": 2.76, "La": 4.08, "O": -2.08, "Ti": 3.94}}, "run_times": ["r²SCAN+rVV10 relaxation, perturbation theory with a field and Allen–Feldman sums in our DFT code (100 atoms): 474 s on 16 vCPUs (AMD EPYC)."]}